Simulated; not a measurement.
{"material": "amorphous Sr₀.₇Tb₀.₃O₁.₁₅ on 4H-SiC", "family": "amorphous insulators on GaN and silicon carbide", "design": {"channel": "4H-SiC", "host": "Sr", "guest": "Tb", "share": 0.3, "nitrogen": 0}, "what": "one periodic stack of amorphous Sr₀.₇Tb₀.₃O₁.₁₅ and 4H-SiC(0001), with two interfaces", "formula": "Sr28Tb12C120H24O58Si120", "method": "Quenched from the melt with the learned potential PET-MAD, and partly relaxed in r²SCAN (our DFT code) with the channel's inner planes held. The barriers use this stack's line-up, HSE06 edges for the channel, and dielectric-dependent PBE0 edges for the vibrating glass. The channel is two mirrored halves, whose backs are capped with hydrogen and face each other across a gap.", "check_against_measurements": {"summary": "Barriers for holes were compared with 18 photoemission values from three groups, mostly of simple oxides on GaN. A change of insulator within one group's values was 0.63 eV off, against 1.03 eV for predicting no change, but among the metal oxides alone it was hardly better than predicting no change. Barriers for electrons failed the same check (1.6 eV off, no better than no change), and oxynitrides, the interface's own dipole and the other properties are unchecked.", "properties": {"barrier for holes": {"bar": "missed, with an error in a change of 0.63 eV, where 0.5 was allowed and predicting no change gives 1.03", "least_change_taken_as_resolved": "0.65 eV"}}, "failed": {"barrier for electrons": "an error in a change of 1.63 eV, against a bar of 0.50 and 1.60 for predicting no change"}}, "known_limit": "Against 12 measured cases on GaN and SiC, ten of this method's conduction edges were within about 0.8 eV, as often high as low. MgO's was about 3 eV too low, and that of an oxide of Al and Ti 1.5 eV too high. So a change in the barrier for electrons between insulators was no better than predicting none. Where our DFT code holds a lanthanide's 4f shell in the core, it uses pslibrary's PAW files with an added f projector. That projector was set by agreement with VASP, so a repeat in VASP isn't wholly independent.", "caveats": ["The learned potential treated Tb as Y. DFT has Tb with its 4f shell in the core, so the edges leave out any 4f levels.", "By our own rule, a cell is partly crystallised if its cations' strongest Bragg peak is over half a perfect crystal's. Glassy ones have 0.15 to 0.4 of it, and some lie between.", "The hybrid's gaps of these glasses can miss those of real films by about 2 eV either way. Silica's is 9.9 eV against a measured 8.9 (Afanas'ev and Stesmans, 2000), and MgO's barriers on GaN are 2.3 eV for holes and 0.1 for electrons, against a measured 1.2 and 2.8 (Supardan and colleagues, 2019)."], "quench_ps": 13.8, "partly_crystallised": false, "strongest_bragg_peak_of_the_cations": 0.457, "barriers_ev": {"electrons": 0.089, "holes": 1.431}, "r2scan_gap_at_one_k_point_ev": 1.222, "largest_force_left_ev_angstrom": 0.055, "structure_from_learned_potential": {"lattice_angstrom": [[9.228, 5.328, 0.0], [-9.228, 5.328, 0.0], [0.0, 0.0, 48.719]], "sites_fractional": [["Si", 0.9987, 0.5035, 0.5634], ["Si", 0.1684, 0.8356, 0.5629], ["Si", 0.0024, 0.0019, 0.5632], ["Si", 0.1651, 0.3374, 0.5646], ["Si", 0.3328, 0.6664, 0.5647], ["Si", 0.3345, 0.1666, 0.5556], ["Si", 0.4972, 0.4991, 0.5645], ["Si", 0.6707, 0.8412, 0.5634], ["Si", 0.5008, 0.0048, 0.5628], ["Si", 0.6669, 0.3344, 0.5632], ["Si", 0.8317, 0.669, 0.5645], ["Si", 0.832, 0.17, 0.5622], ["C", 0.1679, 0.6686, 0.5502], ["C", 0.3333, 0.9993, 0.5483], ["C", 0.167, 0.1708, 0.5499], ["C", 0.3324, 0.5004, 0.5506], ["C", 0.4994, 0.8354, 0.5507], ["C", 0.5016, 0.3362, 0.5493], ["C", 0.6647, 0.6677, 0.5509], ["C", 0.8376, 0.0044, 0.5495], ["C", 0.6655, 0.1689, 0.5489], ["C", 0.8319, 0.5027, 0.5502], ["C", 0.9998, 0.8341, 0.5502], ["C", 0.0011, 0.3368, 0.55], ["Si", 0.1669, 0.6667, 0.5114], ["Si", 0.3333, 0.9991, 0.5099], ["Si", 0.1659, 0.1676, 0.5105], ["Si", 0.333, 0.5005, 0.5116], ["Si", 0.4997, 0.8333, 0.5116], ["Si", 0.501, 0.3346, 0.5103], ["Si", 0.6662, 0.6668, 0.5118], ["Si", 0.8339, 0.0003, 0.5111], ["Si", 0.6667, 0.167, 0.5108], ["Si", 0.8333, 0.5006, 0.5114], ["Si", 0.9991, 0.8327, 0.5114], ["Si", 0.0006, 0.3344, 0.5113], ["C", 0.1667, 0.5, 0.498], ["C", 0.3333, 0.8333, 0.498], ["C", 0.1667, 1.0, 0.498], ["C", 0.3333, 0.3333, 0.498], ["C", 0.5, 0.6667, 0.498], ["C", 0.5, 0.1667, 0.498], ["C", 0.6667, 0.5, 0.498], ["C", 0.8333, 0.8333, 0.498], ["C", 0.6667, 1.0, 0.498], ["C", 0.8333, 0.3333, 0.498], ["C", 0.0, 0.6667, 0.498], ["C", 0.0, 0.1667, 0.498], ["Si", 0.1667, 0.5, 0.4591], ["Si", 0.3333, 0.8333, 0.4591], ["Si", 0.1667, 1.0, 0.4591], ["Si", 0.3333, 0.3333, 0.4591], ["Si", 0.5, 0.6667, 0.4591], ["Si", 0.5, 0.1667, 0.4591], ["Si", 0.6667, 0.5, 0.4591], ["Si", 0.8333, 0.8333, 0.4591], ["Si", 0.6667, 1.0, 0.4591], ["Si", 0.8333, 0.3333, 0.4591], ["Si", 0.0, 0.6667, 0.4591], ["Si", 0.0, 0.1667, 0.4591], ["C", 0.1667, 0.6667, 0.4462], ["C", 0.3333, 0.0, 0.4462], ["C", 0.1667, 0.1667, 0.4462], ["C", 0.3333, 0.5, 0.4462], ["C", 0.5, 0.8333, 0.4462], ["C", 0.5, 0.3333, 0.4462], ["C", 0.6667, 0.6667, 0.4462], ["C", 0.8333, 0.0, 0.4462], ["C", 0.6667, 0.1667, 0.4462], ["C", 0.8333, 0.5, 0.4462], ["C", 0.0, 0.8333, 0.4462], ["C", 0.0, 0.3333, 0.4462], ["Si", 0.1667, 0.6667, 0.4074], ["Si", 0.3333, 0.0, 0.4074], ["Si", 0.1667, 0.1667, 0.4074], ["Si", 0.3333, 0.5, 0.4074], ["Si", 0.5, 0.8333, 0.4074], ["Si", 0.5, 0.3333, 0.4074], ["Si", 0.6667, 0.6667, 0.4074], ["Si", 0.8333, 0.0, 0.4074], ["Si", 0.6667, 0.1667, 0.4074], ["Si", 0.8333, 0.5, 0.4074], ["Si", 0.0, 0.8333, 0.4074], ["Si", 0.0, 0.3333, 0.4074], ["C", 1.0, 0.5, 0.3946], ["C", 0.1667, 0.8333, 0.3946], ["C", 0.0, 0.0, 0.3946], ["C", 0.1667, 0.3333, 0.3946], ["C", 0.3333, 0.6667, 0.3946], ["C", 0.3333, 0.1667, 0.3946], ["C", 0.5, 0.5, 0.3946], ["C", 0.6667, 0.8333, 0.3946], ["C", 0.5, 1.0, 0.3946], ["C", 0.6667, 0.3333, 0.3946], ["C", 0.8333, 0.6667, 0.3946], ["C", 0.8333, 0.1667, 0.3946], ["Si", 1.0, 0.5, 0.3558], ["Si", 0.1667, 0.8333, 0.3558], ["Si", 0.0, 0.0, 0.3558], ["Si", 0.1667, 0.3333, 0.3558], ["Si", 0.3333, 0.6667, 0.3558], ["Si", 0.3333, 0.1667, 0.3558], ["Si", 0.5, 0.5, 0.3558], ["Si", 0.6667, 0.8333, 0.3558], ["Si", 0.5, 1.0, 0.3558], ["Si", 0.6667, 0.3333, 0.3558], ["Si", 0.8333, 0.6667, 0.3558], ["Si", 0.8333, 0.1667, 0.3558], ["C", 0.1667, 0.6667, 0.3428], ["C", 0.3333, 0.0, 0.3428], ["C", 0.1667, 0.1667, 0.3428], ["C", 0.3333, 0.5, 0.3428], ["C", 0.5, 0.8333, 0.3428], ["C", 0.5, 0.3333, 0.3428], ["C", 0.6667, 0.6667, 0.3428], ["C", 0.8333, 0.0, 0.3428], ["C", 0.6667, 0.1667, 0.3428], ["C", 0.8333, 0.5, 0.3428], ["C", 0.0, 0.8333, 0.3428], ["C", 0.0, 0.3333, 0.3428], ["H", 0.1667, 0.6667, 0.3209], ["H", 0.3333, 0.0, 0.3209], ["H", 0.1667, 0.1667, 0.3209], ["H", 0.3333, 0.5, 0.3209], ["H", 0.5, 0.8333, 0.3209], ["H", 0.5, 0.3333, 0.3209], ["H", 0.6667, 0.6667, 0.3209], ["H", 0.8333, 0.0, 0.3209], ["H", 0.6667, 0.1667, 0.3209], ["H", 0.8333, 0.5, 0.3209], ["H", 0.0, 0.8333, 0.3209], ["H", 0.0, 0.3333, 0.3209], ["Si", 0.9961, 0.4994, 0.9974], ["Si", 0.1654, 0.8343, 0.9991], ["Si", 0.0027, 0.0029, 0.9997], ["Si", 0.1638, 0.3317, 0.9972], ["Si", 0.3302, 0.6643, 0.997], ["Si", 0.3377, 0.1719, 0.9981], ["Si", 0.5006, 0.5005, 0.9981], ["Si", 0.6673, 0.8322, 0.0086], ["Si", 0.4978, 0.0026, 0.0083], ["Si", 0.6675, 0.3403, 1.0], ["Si", 0.8375, 0.6759, 0.9989], ["Si", 0.8187, 0.1541, 0.9984], ["C", 0.1665, 0.6661, 0.0117], ["C", 0.3312, 0.0013, 0.0134], ["C", 0.1693, 0.1693, 0.0122], ["C", 0.3323, 0.5008, 0.0114], ["C", 0.4982, 0.8331, 0.0122], ["C", 0.5001, 0.3363, 0.013], ["C", 0.6655, 0.6653, 0.0136], ["C", 0.8329, 0.9996, 0.0139], ["C", 0.6647, 0.1691, 0.0138], ["C", 0.8348, 0.5059, 0.0125], ["C", 0.0023, 0.8372, 0.0134], ["C", 0.9916, 0.3269, 0.0105], ["Si", 0.1656, 0.6652, 0.0507], ["Si", 0.3321, 0.0007, 0.0524], ["Si", 0.1679, 0.1679, 0.0509], ["Si", 0.332, 0.4991, 0.0505], ["Si", 0.4985, 0.8321, 0.0529], ["Si", 0.4993, 0.3341, 0.0512], ["Si", 0.6667, 0.6652, 0.0524], ["Si", 0.8349, 0.0011, 0.0526], ["Si", 0.6675, 0.1687, 0.0526], ["Si", 0.8344, 0.5018, 0.051], ["Si", 0.0007, 0.8335, 0.0515], ["Si", 0.9986, 0.3323, 0.0502], ["C", 0.1667, 0.5, 0.0645], ["C", 0.3333, 0.8333, 0.0645], ["C", 0.1667, 1.0, 0.0645], ["C", 0.3333, 0.3333, 0.0645], ["C", 0.5, 0.6667, 0.0645], ["C", 0.5, 0.1667, 0.0645], ["C", 0.6667, 0.5, 0.0645], ["C", 0.8333, 0.8333, 0.0645], ["C", 0.6667, 1.0, 0.0645], ["C", 0.8333, 0.3333, 0.0645], ["C", 0.0, 0.6667, 0.0645], ["C", 0.0, 0.1667, 0.0645], ["Si", 0.1667, 0.5, 0.1034], ["Si", 0.3333, 0.8333, 0.1034], ["Si", 0.1667, 1.0, 0.1034], ["Si", 0.3333, 0.3333, 0.1034], ["Si", 0.5, 0.6667, 0.1034], ["Si", 0.5, 0.1667, 0.1034], ["Si", 0.6667, 0.5, 0.1034], ["Si", 0.8333, 0.8333, 0.1034], ["Si", 0.6667, 1.0, 0.1034], ["Si", 0.8333, 0.3333, 0.1034], ["Si", 0.0, 0.6667, 0.1034], ["Si", 0.0, 0.1667, 0.1034], ["C", 0.1667, 0.6667, 0.1163], ["C", 0.3333, 0.0, 0.1163], ["C", 0.1667, 0.1667, 0.1163], ["C", 0.3333, 0.5, 0.1163], ["C", 0.5, 0.8333, 0.1163], ["C", 0.5, 0.3333, 0.1163], ["C", 0.6667, 0.6667, 0.1163], ["C", 0.8333, 0.0, 0.1163], ["C", 0.6667, 0.1667, 0.1163], ["C", 0.8333, 0.5, 0.1163], ["C", 0.0, 0.8333, 0.1163], ["C", 0.0, 0.3333, 0.1163], ["Si", 0.1667, 0.6667, 0.1551], ["Si", 0.3333, 0.0, 0.1551], ["Si", 0.1667, 0.1667, 0.1551], ["Si", 0.3333, 0.5, 0.1551], ["Si", 0.5, 0.8333, 0.1551], ["Si", 0.5, 0.3333, 0.1551], ["Si", 0.6667, 0.6667, 0.1551], ["Si", 0.8333, 0.0, 0.1551], ["Si", 0.6667, 0.1667, 0.1551], ["Si", 0.8333, 0.5, 0.1551], ["Si", 0.0, 0.8333, 0.1551], ["Si", 0.0, 0.3333, 0.1551], ["C", 1.0, 0.5, 0.1679], ["C", 0.1667, 0.8333, 0.1679], ["C", 0.0, 0.0, 0.1679], ["C", 0.1667, 0.3333, 0.1679], ["C", 0.3333, 0.6667, 0.1679], ["C", 0.3333, 0.1667, 0.1679], ["C", 0.5, 0.5, 0.1679], ["C", 0.6667, 0.8333, 0.1679], ["C", 0.5, 1.0, 0.1679], ["C", 0.6667, 0.3333, 0.1679], ["C", 0.8333, 0.6667, 0.1679], ["C", 0.8333, 0.1667, 0.1679], ["Si", 1.0, 0.5, 0.2067], ["Si", 0.1667, 0.8333, 0.2067], ["Si", 0.0, 0.0, 0.2067], ["Si", 0.1667, 0.3333, 0.2067], ["Si", 0.3333, 0.6667, 0.2067], ["Si", 0.3333, 0.1667, 0.2067], ["Si", 0.5, 0.5, 0.2067], ["Si", 0.6667, 0.8333, 0.2067], ["Si", 0.5, 1.0, 0.2067], ["Si", 0.6667, 0.3333, 0.2067], ["Si", 0.8333, 0.6667, 0.2067], ["Si", 0.8333, 0.1667, 0.2067], ["C", 0.1667, 0.6667, 0.2197], ["C", 0.3333, 0.0, 0.2197], ["C", 0.1667, 0.1667, 0.2197], ["C", 0.3333, 0.5, 0.2197], ["C", 0.5, 0.8333, 0.2197], ["C", 0.5, 0.3333, 0.2197], ["C", 0.6667, 0.6667, 0.2197], ["C", 0.8333, 0.0, 0.2197], ["C", 0.6667, 0.1667, 0.2197], ["C", 0.8333, 0.5, 0.2197], ["C", 0.0, 0.8333, 0.2197], ["C", 0.0, 0.3333, 0.2197], ["H", 0.1667, 0.6667, 0.2416], ["H", 0.3333, 0.0, 0.2416], ["H", 0.1667, 0.1667, 0.2416], ["H", 0.3333, 0.5, 0.2416], ["H", 0.5, 0.8333, 0.2416], ["H", 0.5, 0.3333, 0.2416], ["H", 0.6667, 0.6667, 0.2416], ["H", 0.8333, 0.0, 0.2416], ["H", 0.6667, 0.1667, 0.2416], ["H", 0.8333, 0.5, 0.2416], ["H", 0.0, 0.8333, 0.2416], ["H", 0.0, 0.3333, 0.2416], ["Sr", 0.348, 0.4959, 0.9339], ["Sr", 0.5884, 0.8524, 0.6893], ["O", 0.3769, 0.9, 0.6989], ["O", 0.0622, 0.6164, 0.7834], ["O", 0.6715, 0.6921, 0.9024], ["O", 0.0228, 0.5058, 0.708], ["O", 0.6568, 0.3315, 0.5964], ["Sr", 0.9815, 0.7614, 0.7524], ["O", 0.9882, 0.009, 0.9674], ["O", 0.1847, 0.1933, 0.7025], ["O", 0.7645, 0.3493, 0.8421], ["O", 0.1321, 0.446, 0.9028], ["O", 0.9154, 0.3157, 0.6454], ["O", 0.3266, 0.6548, 0.5983], ["O", 0.7036, 0.1946, 0.7408], ["O", 0.4909, 0.0186, 0.5958], ["O", 0.1717, 0.0401, 0.6507], ["O", 0.0572, 0.8382, 0.7069], ["Sr", 0.2043, 0.4298, 0.7067], ["Sr", 0.7709, 0.8768, 0.942], ["O", 0.9947, 0.502, 0.9643], ["Sr", 0.9489, 0.4844, 0.8766], ["Sr", 0.5637, 0.7823, 0.783], ["O", 0.7666, 0.1037, 0.9667], ["O", 0.2841, 0.5932, 0.6642], ["Sr", 0.3096, 0.2302, 0.6158], ["O", 0.3474, 0.6802, 0.964], ["Sr", 0.616, 0.1382, 0.809], ["O", 0.6847, 0.86, 0.5961], ["O", 0.7793, 0.75, 0.8384], ["O", 0.3916, 0.6364, 0.8179], ["O", 0.1016, 0.0084, 0.8572], ["Tb", 0.3196, 0.1963, 0.8302], ["Sr", 0.5416, 0.1223, 0.9421], ["Sr", 0.9435, 0.287, 0.9358], ["O", 0.4979, 0.2928, 0.8013], ["O", 0.8468, 0.0496, 0.7], ["O", 0.9401, 0.0318, 0.9053], ["O", 0.3516, 0.1647, 0.9655], ["Sr", 0.1183, 0.2383, 0.8738], ["Sr", 0.6027, 0.6836, 0.6266], ["O", 0.1632, 0.3319, 0.5985], ["O", 0.4876, 0.4786, 0.5976], ["Sr", 0.9402, 0.9933, 0.8128], ["Tb", 0.4799, 0.002, 0.7406], ["Sr", 0.7267, 0.5197, 0.9339], ["Tb", 0.1508, 0.7134, 0.6881], ["Tb", 0.0016, 0.9807, 0.6859], ["Tb", 0.1263, 0.4807, 0.6277], ["Sr", 0.3551, 0.8368, 0.6293], ["Sr", 0.1593, 0.6871, 0.9339], ["Sr", 0.9159, 0.4284, 0.7521], ["O", 0.1766, 0.8516, 0.9666], ["Sr", 0.8042, 0.2609, 0.6894], ["O", 0.9959, 0.9873, 0.7631], ["Sr", 0.8755, 0.0562, 0.6287], ["O", 0.0809, 0.6933, 0.8481], ["O", 0.1435, 0.2382, 0.8209], ["O", 0.3569, 0.0073, 0.9065], ["O", 0.7598, 0.0265, 0.7922], ["O", 0.4392, 0.9276, 0.781], ["Sr", 0.2615, 0.7708, 0.8126], ["Tb", 0.2103, 0.8956, 0.8711], ["Tb", 0.0245, 0.8443, 0.625], ["O", 0.6037, 0.27, 0.659], ["O", 0.8333, 0.7011, 0.9668], ["O", 0.8211, 0.1736, 0.5948], ["Sr", 0.1987, 0.4378, 0.7918], ["O", 0.9967, 0.5084, 0.5965], ["O", 0.3928, 0.3336, 0.866], ["O", 0.7401, 0.3166, 0.9103], ["O", 0.0159, 0.7606, 0.9029], ["O", 0.0438, 0.2842, 0.75], ["O", 0.6717, 0.3345, 0.9676], ["O", 0.3574, 0.4159, 0.756], ["Tb", 0.8286, 0.0673, 0.7477], ["O", 0.164, 0.3339, 0.9642], ["Sr", 0.3734, 0.1307, 0.6865], ["Sr", 0.8533, 0.5723, 0.8162], ["O", 0.1857, 0.8547, 0.5958], ["O", 0.5213, 0.5139, 0.9655], ["O", 0.395, 0.1644, 0.7387], ["Sr", 0.5619, 0.23, 0.8749], ["Sr", 0.8188, 0.4959, 0.6311], ["Sr", 0.5271, 0.5991, 0.8545], ["O", 0.0749, 0.685, 0.6462], ["O", 0.6045, 0.8812, 0.7377], ["O", 0.8445, 0.8298, 0.6528], ["O", 0.7598, 0.5435, 0.7646], ["Sr", 0.1545, 0.0157, 0.9344], ["O", 0.0245, 0.0131, 0.5964], ["Tb", 0.5365, 0.3734, 0.7611], ["O", 0.3877, 0.0314, 0.8411], ["Tb", 0.8801, 0.8309, 0.8802], ["Tb", 0.1909, 0.181, 0.7461], ["Tb", 0.6583, 0.165, 0.6248], ["O", 0.8333, 0.6761, 0.5982], ["O", 0.6142, 0.9709, 0.6472]]}, "structure_after_r2scan": {"lattice_angstrom": [[9.228, 5.328, 0.0], [-9.228, 5.328, 0.0], [0.0, 0.0, 48.719]], "sites_fractional": [["Si", 0.9972, 0.5002, 0.5632], ["Si", 0.1675, 0.8329, 0.5623], ["Si", 0.0014, 0.997, 0.5632], ["Si", 0.1649, 0.3364, 0.564], ["Si", 0.3328, 0.6649, 0.5643], ["Si", 0.3352, 0.1649, 0.552], ["Si", 0.4957, 0.4948, 0.564], ["Si", 0.6693, 0.835, 0.5636], ["Si", 0.5018, 0.0031, 0.5627], ["Si", 0.668, 0.3312, 0.5631], ["Si", 0.8311, 0.6646, 0.5638], ["Si", 0.8325, 0.1658, 0.5622], ["C", 0.1673, 0.6661, 0.5502], ["C", 0.3336, 0.9976, 0.5482], ["C", 0.1673, 0.168, 0.5502], ["C", 0.3323, 0.4989, 0.5503], ["C", 0.4997, 0.8336, 0.5508], ["C", 0.5021, 0.3332, 0.5491], ["C", 0.6637, 0.6636, 0.5508], ["C", 0.8368, 0.0001, 0.5498], ["C", 0.6666, 0.1664, 0.549], ["C", 0.8313, 0.4993, 0.5499], ["C", 0.9995, 0.8313, 0.5499], ["C", 1.0, 0.3339, 0.5499], ["Si", 0.1664, 0.666, 0.5114], ["Si", 0.3335, 0.9983, 0.5094], ["Si", 0.1655, 0.1671, 0.5101], ["Si", 0.3331, 0.5008, 0.5115], ["Si", 0.5002, 0.8332, 0.5117], ["Si", 0.5018, 0.3347, 0.5099], ["Si", 0.6658, 0.6662, 0.5118], ["Si", 0.8335, 0.9992, 0.5113], ["Si", 0.6673, 0.1667, 0.5109], ["Si", 0.8333, 0.4998, 0.5113], ["Si", 0.9986, 0.8319, 0.5113], ["Si", 0.0003, 0.3342, 0.5113], ["C", 0.1667, 0.5, 0.498], ["C", 0.3333, 0.8333, 0.498], ["C", 0.1667, 1.0, 0.498], ["C", 0.3333, 0.3333, 0.498], ["C", 0.5, 0.6667, 0.498], ["C", 0.5, 0.1667, 0.498], ["C", 0.6667, 0.5, 0.498], ["C", 0.8333, 0.8333, 0.498], ["C", 0.6667, 1.0, 0.498], ["C", 0.8333, 0.3333, 0.498], ["C", 0.0, 0.6667, 0.498], ["C", 0.0, 0.1667, 0.498], ["Si", 0.1667, 0.5, 0.4591], ["Si", 0.3333, 0.8333, 0.4591], ["Si", 0.1667, 1.0, 0.4591], ["Si", 0.3333, 0.3333, 0.4591], ["Si", 0.5, 0.6667, 0.4591], ["Si", 0.5, 0.1667, 0.4591], ["Si", 0.6667, 0.5, 0.4591], ["Si", 0.8333, 0.8333, 0.4591], ["Si", 0.6667, 1.0, 0.4591], ["Si", 0.8333, 0.3333, 0.4591], ["Si", 0.0, 0.6667, 0.4591], ["Si", 0.0, 0.1667, 0.4591], ["C", 0.1667, 0.6667, 0.4462], ["C", 0.3333, 0.0, 0.4462], ["C", 0.1667, 0.1667, 0.4462], ["C", 0.3333, 0.5, 0.4462], ["C", 0.5, 0.8333, 0.4462], ["C", 0.5, 0.3333, 0.4462], ["C", 0.6667, 0.6667, 0.4462], ["C", 0.8333, 0.0, 0.4462], ["C", 0.6667, 0.1667, 0.4462], ["C", 0.8333, 0.5, 0.4462], ["C", 0.0, 0.8333, 0.4462], ["C", 0.0, 0.3333, 0.4462], ["Si", 0.1667, 0.6667, 0.4074], ["Si", 0.3333, 0.0, 0.4074], ["Si", 0.1667, 0.1667, 0.4074], ["Si", 0.3333, 0.5, 0.4074], ["Si", 0.5, 0.8333, 0.4074], ["Si", 0.5, 0.3333, 0.4074], ["Si", 0.6667, 0.6667, 0.4074], ["Si", 0.8333, 0.0, 0.4074], ["Si", 0.6667, 0.1667, 0.4074], ["Si", 0.8333, 0.5, 0.4074], ["Si", 0.0, 0.8333, 0.4074], ["Si", 0.0, 0.3333, 0.4074], ["C", 1.0, 0.5, 0.3946], ["C", 0.1667, 0.8333, 0.3946], ["C", 0.0, 0.0, 0.3946], ["C", 0.1667, 0.3333, 0.3946], ["C", 0.3333, 0.6667, 0.3946], ["C", 0.3333, 0.1667, 0.3946], ["C", 0.5, 0.5, 0.3946], ["C", 0.6667, 0.8333, 0.3946], ["C", 0.5, 1.0, 0.3946], ["C", 0.6667, 0.3333, 0.3946], ["C", 0.8333, 0.6667, 0.3946], ["C", 0.8333, 0.1667, 0.3946], ["Si", 1.0, 0.5, 0.3558], ["Si", 0.1667, 0.8333, 0.3558], ["Si", 0.0, 0.0, 0.3558], ["Si", 0.1667, 0.3333, 0.3558], ["Si", 0.3333, 0.6667, 0.3558], ["Si", 0.3333, 0.1667, 0.3558], ["Si", 0.5, 0.5, 0.3558], ["Si", 0.6667, 0.8333, 0.3558], ["Si", 0.5, 1.0, 0.3558], ["Si", 0.6667, 0.3333, 0.3558], ["Si", 0.8333, 0.6667, 0.3558], ["Si", 0.8333, 0.1667, 0.3558], ["C", 0.1667, 0.6667, 0.3428], ["C", 0.3333, 0.0, 0.3428], ["C", 0.1667, 0.1667, 0.3428], ["C", 0.3333, 0.5, 0.3428], ["C", 0.5, 0.8333, 0.3428], ["C", 0.5, 0.3333, 0.3428], ["C", 0.6667, 0.6667, 0.3428], ["C", 0.8333, 0.0, 0.3428], ["C", 0.6667, 0.1667, 0.3428], ["C", 0.8333, 0.5, 0.3428], ["C", 0.0, 0.8333, 0.3428], ["C", 0.0, 0.3333, 0.3428], ["H", 0.1667, 0.6667, 0.3209], ["H", 0.3333, 0.0, 0.3209], ["H", 0.1667, 0.1667, 0.3209], ["H", 0.3333, 0.5, 0.3209], ["H", 0.5, 0.8333, 0.3209], ["H", 0.5, 0.3333, 0.3209], ["H", 0.6667, 0.6667, 0.3209], ["H", 0.8333, 0.0, 0.3209], ["H", 0.6667, 0.1667, 0.3209], ["H", 0.8333, 0.5, 0.3209], ["H", 0.0, 0.8333, 0.3209], ["H", 0.0, 0.3333, 0.3209], ["Si", 0.9966, 0.4975, 0.9968], ["Si", 0.1652, 0.8317, 0.9996], ["Si", 0.0031, 0.0015, 0.9994], ["Si", 0.1665, 0.3309, 0.9976], ["Si", 0.3329, 0.6627, 0.9976], ["Si", 0.3385, 0.1703, 0.998], ["Si", 0.5027, 0.4996, 0.9984], ["Si", 0.6683, 0.832, 0.0089], ["Si", 0.4985, 0.001, 0.009], ["Si", 0.6672, 0.3381, 0.9998], ["Si", 0.8383, 0.6741, 0.9989], ["Si", 0.8186, 0.1517, 0.9985], ["C", 0.1668, 0.6638, 0.0114], ["C", 0.3317, 0.9996, 0.0133], ["C", 0.1698, 0.1675, 0.012], ["C", 0.3339, 0.4993, 0.0117], ["C", 0.4987, 0.8317, 0.013], ["C", 0.5007, 0.3345, 0.0129], ["C", 0.667, 0.6655, 0.0135], ["C", 0.8343, 0.9988, 0.0139], ["C", 0.6653, 0.1678, 0.0138], ["C", 0.8352, 0.5038, 0.012], ["C", 0.0025, 0.8359, 0.0133], ["C", 0.993, 0.3261, 0.0101], ["Si", 0.1654, 0.6644, 0.0505], ["Si", 0.3322, 0.0006, 0.0524], ["Si", 0.1681, 0.1674, 0.0507], ["Si", 0.3322, 0.4986, 0.0505], ["Si", 0.4985, 0.8317, 0.0533], ["Si", 0.4992, 0.3338, 0.0511], ["Si", 0.6671, 0.6655, 0.0524], ["Si", 0.8352, 0.0007, 0.0527], ["Si", 0.6673, 0.1685, 0.0526], ["Si", 0.8345, 0.5016, 0.0507], ["Si", 0.0006, 0.8333, 0.0513], ["Si", 0.9985, 0.3319, 0.05], ["C", 0.1667, 0.5, 0.0645], ["C", 0.3333, 0.8333, 0.0645], ["C", 0.1667, 1.0, 0.0645], ["C", 0.3333, 0.3333, 0.0645], ["C", 0.5, 0.6667, 0.0645], ["C", 0.5, 0.1667, 0.0645], ["C", 0.6667, 0.5, 0.0645], ["C", 0.8333, 0.8333, 0.0645], ["C", 0.6667, 1.0, 0.0645], ["C", 0.8333, 0.3333, 0.0645], ["C", 0.0, 0.6667, 0.0645], ["C", 0.0, 0.1667, 0.0645], ["Si", 0.1667, 0.5, 0.1034], ["Si", 0.3333, 0.8333, 0.1034], ["Si", 0.1667, 1.0, 0.1034], ["Si", 0.3333, 0.3333, 0.1034], ["Si", 0.5, 0.6667, 0.1034], ["Si", 0.5, 0.1667, 0.1034], ["Si", 0.6667, 0.5, 0.1034], ["Si", 0.8333, 0.8333, 0.1034], ["Si", 0.6667, 1.0, 0.1034], ["Si", 0.8333, 0.3333, 0.1034], ["Si", 0.0, 0.6667, 0.1034], ["Si", 0.0, 0.1667, 0.1034], ["C", 0.1667, 0.6667, 0.1163], ["C", 0.3333, 0.0, 0.1163], ["C", 0.1667, 0.1667, 0.1163], ["C", 0.3333, 0.5, 0.1163], ["C", 0.5, 0.8333, 0.1163], ["C", 0.5, 0.3333, 0.1163], ["C", 0.6667, 0.6667, 0.1163], ["C", 0.8333, 0.0, 0.1163], ["C", 0.6667, 0.1667, 0.1163], ["C", 0.8333, 0.5, 0.1163], ["C", 0.0, 0.8333, 0.1163], ["C", 0.0, 0.3333, 0.1163], ["Si", 0.1667, 0.6667, 0.1551], ["Si", 0.3333, 0.0, 0.1551], ["Si", 0.1667, 0.1667, 0.1551], ["Si", 0.3333, 0.5, 0.1551], ["Si", 0.5, 0.8333, 0.1551], ["Si", 0.5, 0.3333, 0.1551], ["Si", 0.6667, 0.6667, 0.1551], ["Si", 0.8333, 0.0, 0.1551], ["Si", 0.6667, 0.1667, 0.1551], ["Si", 0.8333, 0.5, 0.1551], ["Si", 0.0, 0.8333, 0.1551], ["Si", 0.0, 0.3333, 0.1551], ["C", 1.0, 0.5, 0.1679], ["C", 0.1667, 0.8333, 0.1679], ["C", 0.0, 0.0, 0.1679], ["C", 0.1667, 0.3333, 0.1679], ["C", 0.3333, 0.6667, 0.1679], ["C", 0.3333, 0.1667, 0.1679], ["C", 0.5, 0.5, 0.1679], ["C", 0.6667, 0.8333, 0.1679], ["C", 0.5, 1.0, 0.1679], ["C", 0.6667, 0.3333, 0.1679], ["C", 0.8333, 0.6667, 0.1679], ["C", 0.8333, 0.1667, 0.1679], ["Si", 1.0, 0.5, 0.2067], ["Si", 0.1667, 0.8333, 0.2067], ["Si", 0.0, 0.0, 0.2067], ["Si", 0.1667, 0.3333, 0.2067], ["Si", 0.3333, 0.6667, 0.2067], ["Si", 0.3333, 0.1667, 0.2067], ["Si", 0.5, 0.5, 0.2067], ["Si", 0.6667, 0.8333, 0.2067], ["Si", 0.5, 1.0, 0.2067], ["Si", 0.6667, 0.3333, 0.2067], ["Si", 0.8333, 0.6667, 0.2067], ["Si", 0.8333, 0.1667, 0.2067], ["C", 0.1667, 0.6667, 0.2197], ["C", 0.3333, 0.0, 0.2197], ["C", 0.1667, 0.1667, 0.2197], ["C", 0.3333, 0.5, 0.2197], ["C", 0.5, 0.8333, 0.2197], ["C", 0.5, 0.3333, 0.2197], ["C", 0.6667, 0.6667, 0.2197], ["C", 0.8333, 0.0, 0.2197], ["C", 0.6667, 0.1667, 0.2197], ["C", 0.8333, 0.5, 0.2197], ["C", 0.0, 0.8333, 0.2197], ["C", 0.0, 0.3333, 0.2197], ["H", 0.1667, 0.6667, 0.2416], ["H", 0.3333, 0.0, 0.2416], ["H", 0.1667, 0.1667, 0.2416], ["H", 0.3333, 0.5, 0.2416], ["H", 0.5, 0.8333, 0.2416], ["H", 0.5, 0.3333, 0.2416], ["H", 0.6667, 0.6667, 0.2416], ["H", 0.8333, 0.0, 0.2416], ["H", 0.6667, 0.1667, 0.2416], ["H", 0.8333, 0.5, 0.2416], ["H", 0.0, 0.8333, 0.2416], ["H", 0.0, 0.3333, 0.2416], ["Sr", 0.357, 0.4859, 0.9342], ["Sr", 0.6101, 0.8378, 0.6877], ["O", 0.3898, 0.8753, 0.6986], ["O", 0.0872, 0.5878, 0.7836], ["O", 0.682, 0.6663, 0.9014], ["O", 0.0394, 0.4838, 0.7086], ["O", 0.6577, 0.326, 0.5963], ["Sr", 0.0039, 0.7317, 0.7517], ["O", 0.988, 0.0074, 0.9669], ["O", 0.2012, 0.1705, 0.7026], ["O", 0.7848, 0.317, 0.8419], ["O", 0.142, 0.405, 0.9015], ["O", 0.9105, 0.3002, 0.645], ["O", 0.3298, 0.6546, 0.5981], ["O", 0.7196, 0.1672, 0.7425], ["O", 0.4901, 0.0174, 0.5956], ["O", 0.1796, 0.0206, 0.65], ["O", 0.0682, 0.812, 0.7059], ["Sr", 0.2176, 0.404, 0.7067], ["Sr", 0.7724, 0.8569, 0.9408], ["O", 0.9957, 0.4985, 0.9634], ["Sr", 0.9677, 0.4582, 0.8775], ["Sr", 0.5814, 0.746, 0.781], ["O", 0.7643, 0.0973, 0.9669], ["O", 0.2948, 0.5751, 0.662], ["Sr", 0.2874, 0.2027, 0.613], ["O", 0.358, 0.6797, 0.9646], ["Sr", 0.6341, 0.1007, 0.8085], ["O", 0.6795, 0.8419, 0.5964], ["O", 0.7967, 0.7128, 0.8376], ["O", 0.4143, 0.6008, 0.817], ["O", 0.1162, 0.9733, 0.8563], ["Tb", 0.3329, 0.1548, 0.8294], ["Sr", 0.5486, 0.1121, 0.9429], ["Sr", 0.9557, 0.2739, 0.9372], ["O", 0.5106, 0.2464, 0.7999], ["O", 0.8619, 0.0379, 0.6987], ["O", 0.9515, 0.9986, 0.9042], ["O", 0.3523, 0.1617, 0.9653], ["Sr", 0.1323, 0.2061, 0.8729], ["Sr", 0.5405, 0.6601, 0.6259], ["O", 0.1623, 0.3283, 0.5977], ["O", 0.4801, 0.4649, 0.5969], ["Sr", 0.9551, 0.9568, 0.8116], ["Tb", 0.4961, 0.9728, 0.7404], ["Sr", 0.7612, 0.5127, 0.9338], ["Tb", 0.165, 0.6899, 0.6873], ["Tb", 0.0142, 0.9596, 0.6857], ["Tb", 0.1183, 0.4689, 0.6272], ["Sr", 0.3507, 0.838, 0.6286], ["Sr", 0.181, 0.694, 0.935], ["Sr", 0.937, 0.3997, 0.7532], ["O", 0.1753, 0.8465, 0.967], ["Sr", 0.816, 0.2484, 0.6897], ["O", 0.0103, 0.9558, 0.7615], ["Sr", 0.859, 0.0257, 0.6285], ["O", 0.1034, 0.659, 0.8481], ["O", 0.1598, 0.2003, 0.8188], ["O", 0.3474, 0.9532, 0.9103], ["O", 0.7748, 0.9892, 0.7914], ["O", 0.4553, 0.8909, 0.7807], ["Sr", 0.2865, 0.7361, 0.8135], ["Tb", 0.2226, 0.8604, 0.8715], ["Tb", 0.0197, 0.8253, 0.6244], ["O", 0.6167, 0.2629, 0.6607], ["O", 0.8369, 0.6976, 0.9665], ["O", 0.8234, 0.1627, 0.5949], ["Sr", 0.2212, 0.406, 0.7912], ["O", 0.992, 0.5028, 0.5963], ["O", 0.4096, 0.2956, 0.8645], ["O", 0.7501, 0.2919, 0.9106], ["O", 0.0116, 0.7101, 0.9015], ["O", 0.0651, 0.2588, 0.7493], ["O", 0.6707, 0.327, 0.9674], ["O", 0.3814, 0.3888, 0.7557], ["Tb", 0.8461, 0.0404, 0.747], ["O", 0.1712, 0.3342, 0.9646], ["Sr", 0.3869, 0.1082, 0.6861], ["Sr", 0.8789, 0.5432, 0.8162], ["O", 0.1881, 0.8549, 0.5951], ["O", 0.5284, 0.5151, 0.966], ["O", 0.4129, 0.1355, 0.7373], ["Sr", 0.5853, 0.2029, 0.8735], ["Sr", 0.8063, 0.4891, 0.6318], ["Sr", 0.5437, 0.5622, 0.8537], ["O", 0.0791, 0.6677, 0.6457], ["O", 0.6226, 0.8527, 0.7362], ["O", 0.8471, 0.8143, 0.654], ["O", 0.7829, 0.5151, 0.7651], ["Sr", 0.1583, 0.007, 0.9353], ["O", 0.0265, 0.0066, 0.5966], ["Tb", 0.5577, 0.3408, 0.7606], ["O", 0.4061, 0.9935, 0.8425], ["Tb", 0.891, 0.7981, 0.8796], ["Tb", 0.2099, 0.1531, 0.7462], ["Tb", 0.665, 0.1605, 0.6249], ["O", 0.8366, 0.6684, 0.5973], ["O", 0.6076, 0.9551, 0.6462]]}, "definitions": "The barrier for holes is the channel's valence edge less the insulator's, and that for electrons is the insulator's conduction edge less the channel's. By our own rule, the glass's valence edge passes over one filled level for every 20 anions, which in oxides usually puts it 0.2 to 0.7 eV under the highest, and with nitrogen can put it further. Its conduction edge passes over up to as many empty levels that are spread over fewer than ten atoms.", "run_times": ["r²SCAN and HSE06 on the channel's crystal in our DFT code (8 atoms): 8 s on 16 vCPUs (Intel Xeon).", "melt, quench and vibrations of the glass with PET-MAD, 6 runs (99 atoms): 1,376 to 3,976 s each on 4 vCPUs (AMD EPYC).", "r²SCAN relaxation of the glass in our DFT code, 6 runs (99 atoms): 229 to 599 s each on 16 vCPUs (Intel Xeon).", "levels of the glass in our DFT code, once with HSE06 and twice with dielectric-dependent PBE0, 6 runs (99 atoms): 344 to 666 s each on 16 vCPUs (Intel Xeon).", "melt and quench of the insulator on the channel with PET-MAD, 10 runs (266 atoms): 1,150 to 1,817 s each on 16 vCPUs (AMD EPYC).", "r²SCAN relaxation of the stack in our DFT code, 10 runs (362 atoms): 271 to 878 s each on 16 vCPUs (Intel Xeon)."]}